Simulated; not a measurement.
{"material": "amorphous Ta₀.₈Hf₀.₂O₂.₄ on GaN", "family": "amorphous insulators on GaN and silicon carbide", "design": {"channel": "GaN", "host": "Ta", "guest": "Hf", "share": 0.2, "nitrogen": 0}, "what": "one periodic stack of amorphous Ta₀.₈Hf₀.₂O₂.₄ and GaN(0001), with two interfaces", "formula": "Ga120Hf6Ta24H18N120O81", "method": "Quenched from the melt with the learned potential PET-MAD, and partly relaxed in r²SCAN with the channel's inner planes held. The barriers use this stack's line-up, HSE06 edges for the channel, and dielectric-dependent PBE0 edges for the vibrating glass. The channel is two mirrored halves, whose backs are capped with hydrogen and face each other across a gap.", "check_against_measurements": {"summary": "Barriers for holes were compared with 18 photoemission values from three groups, mostly of simple oxides on GaN. A change of insulator within one group's values was 0.63 eV off, against 1.03 eV for predicting no change, but among the metal oxides alone it was hardly better than predicting no change. Barriers for electrons failed the same check (1.6 eV off, no better than no change), and oxynitrides, the interface's own dipole and the other properties are unchecked.", "properties": {"barrier for holes": {"bar": "missed, with an error in a change of 0.63 eV, where 0.5 was allowed and predicting no change gives 1.03", "least_change_taken_as_resolved": "0.65 eV"}}, "failed": {"barrier for electrons": "an error in a change of 1.63 eV, against a bar of 0.50 and 1.60 for predicting no change"}}, "known_limit": "Against 12 measured cases on GaN and SiC, ten of this method's conduction edges were within about 0.8 eV, as often high as low. MgO's was about 3 eV too low, and that of an oxide of Al and Ti 1.5 eV too high. So a change in the barrier for electrons between insulators was no better than predicting none.", "caveats": ["By our own rule, a cell is partly crystallised if its cations' strongest Bragg peak is over half a perfect crystal's. Glassy ones have 0.15 to 0.4 of it, and some lie between.", "The hybrid's gaps of these glasses can miss those of real films by about 2 eV either way. Silica's is 9.9 eV against a measured 8.9 (Afanas'ev and Stesmans, 2000), and MgO's barriers on GaN are 2.3 eV for holes and 0.1 for electrons, against a measured 1.2 and 2.8 (Supardan and colleagues, 2019)."], "against_photoemission": "This very pair wasn't compared. In the check's Ta₂O₅ on GaN, the insulator's conduction edge over the channel's valence edge is 0.78 eV above one group's measured value, and the barrier for holes is 0.44 eV above one group's measured value. This design may miss by another amount.", "quench_ps": 13.8, "partly_crystallised": false, "strongest_bragg_peak_of_the_cations": 0.275, "barriers_ev": {"electrons": 1.404, "holes": 1.197}, "r2scan_gap_at_one_k_point_ev": 2.395, "largest_force_left_ev_angstrom": 0.062, "structure_from_learned_potential": {"lattice_angstrom": [[9.567, 5.524, 0.0], [-9.567, 5.524, 0.0], [0.0, 0.0, 47.885]], "sites_fractional": [["Ga", 0.9959, 0.4981, 0.5862], ["Ga", 0.1658, 0.8369, 0.5864], ["Ga", 0.9953, 0.9962, 0.586], ["Ga", 0.1653, 0.3349, 0.5869], ["Ga", 0.3386, 0.6692, 0.5874], ["Ga", 0.3314, 0.1652, 0.5849], ["Ga", 0.4991, 0.4979, 0.5833], ["Ga", 0.6662, 0.8325, 0.586], ["Ga", 0.5003, 0.0039, 0.5875], ["Ga", 0.6653, 0.3325, 0.5849], ["Ga", 0.8316, 0.6638, 0.5841], ["Ga", 0.8305, 0.1648, 0.5839], ["N", 0.1675, 0.6671, 0.5752], ["N", 0.3331, 0.9995, 0.5722], ["N", 0.1629, 0.1656, 0.5736], ["N", 0.3314, 0.5002, 0.5725], ["N", 0.5016, 0.8378, 0.5734], ["N", 0.498, 0.331, 0.5718], ["N", 0.6658, 0.6662, 0.5716], ["N", 0.8315, 0.9984, 0.5723], ["N", 0.6647, 0.1659, 0.5716], ["N", 0.8313, 0.4987, 0.5717], ["N", 0.998, 0.8318, 0.5719], ["N", 0.9994, 0.3333, 0.5725], ["Ga", 0.1671, 0.6669, 0.5328], ["Ga", 0.3338, 0.9998, 0.5318], ["Ga", 0.1659, 0.1667, 0.5322], ["Ga", 0.3325, 0.5001, 0.5318], ["Ga", 0.5004, 0.8346, 0.5324], ["Ga", 0.4999, 0.3327, 0.5313], ["Ga", 0.6669, 0.6671, 0.5312], ["Ga", 0.8331, 0.9994, 0.5316], ["Ga", 0.6657, 0.166, 0.5315], ["Ga", 0.833, 0.4996, 0.5314], ["Ga", 0.0002, 0.8334, 0.5316], ["Ga", 0.0003, 0.3336, 0.5318], ["N", 0.0, 0.5, 0.5183], ["N", 0.1667, 0.8333, 0.5183], ["N", 0.0, 0.0, 0.5183], ["N", 0.1667, 0.3333, 0.5183], ["N", 0.3333, 0.6667, 0.5183], ["N", 0.3333, 0.1667, 0.5183], ["N", 0.5, 0.5, 0.5183], ["N", 0.6667, 0.8333, 0.5183], ["N", 0.5, 0.0, 0.5183], ["N", 0.6667, 0.3333, 0.5183], ["N", 0.8333, 0.6667, 0.5183], ["N", 0.8333, 0.1667, 0.5183], ["Ga", 0.0, 0.5, 0.4775], ["Ga", 0.1667, 0.8333, 0.4775], ["Ga", 0.0, 0.0, 0.4775], ["Ga", 0.1667, 0.3333, 0.4775], ["Ga", 0.3333, 0.6667, 0.4775], ["Ga", 0.3333, 0.1667, 0.4775], ["Ga", 0.5, 0.5, 0.4775], ["Ga", 0.6667, 0.8333, 0.4775], ["Ga", 0.5, 0.0, 0.4775], ["Ga", 0.6667, 0.3333, 0.4775], ["Ga", 0.8333, 0.6667, 0.4775], ["Ga", 0.8333, 0.1667, 0.4775], ["N", 0.1667, 0.6667, 0.4641], ["N", 0.3333, 1.0, 0.4641], ["N", 0.1667, 0.1667, 0.4641], ["N", 0.3333, 0.5, 0.4641], ["N", 0.5, 0.8333, 0.4641], ["N", 0.5, 0.3333, 0.4641], ["N", 0.6667, 0.6667, 0.4641], ["N", 0.8333, 1.0, 0.4641], ["N", 0.6667, 0.1667, 0.4641], ["N", 0.8333, 0.5, 0.4641], ["N", 0.0, 0.8333, 0.4641], ["N", 1.0, 0.3333, 0.4641], ["Ga", 0.1667, 0.6667, 0.4232], ["Ga", 0.3333, 1.0, 0.4232], ["Ga", 0.1667, 0.1667, 0.4232], ["Ga", 0.3333, 0.5, 0.4232], ["Ga", 0.5, 0.8333, 0.4232], ["Ga", 0.5, 0.3333, 0.4232], ["Ga", 0.6667, 0.6667, 0.4232], ["Ga", 0.8333, 1.0, 0.4232], ["Ga", 0.6667, 0.1667, 0.4232], ["Ga", 0.8333, 0.5, 0.4232], ["Ga", 0.0, 0.8333, 0.4232], ["Ga", 1.0, 0.3333, 0.4232], ["N", 0.0, 0.5, 0.4099], ["N", 0.1667, 0.8333, 0.4099], ["N", 0.0, 0.0, 0.4099], ["N", 0.1667, 0.3333, 0.4099], ["N", 0.3333, 0.6667, 0.4099], ["N", 0.3333, 0.1667, 0.4099], ["N", 0.5, 0.5, 0.4099], ["N", 0.6667, 0.8333, 0.4099], ["N", 0.5, 0.0, 0.4099], ["N", 0.6667, 0.3333, 0.4099], ["N", 0.8333, 0.6667, 0.4099], ["N", 0.8333, 0.1667, 0.4099], ["Ga", 0.0, 0.5, 0.369], ["Ga", 0.1667, 0.8333, 0.369], ["Ga", 0.0, 0.0, 0.369], ["Ga", 0.1667, 0.3333, 0.369], ["Ga", 0.3333, 0.6667, 0.369], ["Ga", 0.3333, 0.1667, 0.369], ["Ga", 0.5, 0.5, 0.369], ["Ga", 0.6667, 0.8333, 0.369], ["Ga", 0.5, 0.0, 0.369], ["Ga", 0.6667, 0.3333, 0.369], ["Ga", 0.8333, 0.6667, 0.369], ["Ga", 0.8333, 0.1667, 0.369], ["N", 0.1667, 0.6667, 0.3556], ["N", 0.3333, 1.0, 0.3556], ["N", 0.1667, 0.1667, 0.3556], ["N", 0.3333, 0.5, 0.3556], ["N", 0.5, 0.8333, 0.3556], ["N", 0.5, 0.3333, 0.3556], ["N", 0.6667, 0.6667, 0.3556], ["N", 0.8333, 1.0, 0.3556], ["N", 0.6667, 0.1667, 0.3556], ["N", 0.8333, 0.5, 0.3556], ["N", 0.0, 0.8333, 0.3556], ["N", 1.0, 0.3333, 0.3556], ["H", 0.3333, 1.0, 0.3343], ["H", 0.1667, 0.1667, 0.3343], ["H", 0.3333, 0.5, 0.3343], ["H", 0.5, 0.8333, 0.3343], ["H", 0.6667, 0.6667, 0.3343], ["H", 0.6667, 0.1667, 0.3343], ["H", 0.8333, 0.5, 0.3343], ["H", 0.0, 0.8333, 0.3343], ["H", 1.0, 0.3333, 0.3343], ["Ga", 0.0016, 0.5012, 0.9994], ["Ga", 0.1699, 0.8354, 0.9986], ["Ga", 0.0002, 0.0022, 0.0011], ["Ga", 0.1667, 0.3348, 0.0005], ["Ga", 0.3369, 0.6743, 0.9989], ["Ga", 0.333, 0.1674, 0.0019], ["Ga", 0.5026, 0.5025, 0.0068], ["Ga", 0.6693, 0.8403, 0.9998], ["Ga", 0.502, 0.0034, 0.0006], ["Ga", 0.6721, 0.3372, 0.001], ["Ga", 0.8411, 0.6721, 0.9977], ["Ga", 0.8367, 0.1712, 0.9994], ["N", 0.168, 0.6679, 0.013], ["N", 0.3338, 0.0009, 0.0141], ["N", 0.1679, 0.1694, 0.0141], ["N", 0.3352, 0.5043, 0.0124], ["N", 0.5034, 0.8372, 0.0138], ["N", 0.5038, 0.3366, 0.0145], ["N", 0.6711, 0.6715, 0.012], ["N", 0.8337, 0.0033, 0.014], ["N", 0.67, 0.1692, 0.0136], ["N", 0.8351, 0.5059, 0.0134], ["N", 0.0045, 0.8373, 0.0129], ["N", 0.0023, 0.3358, 0.0141], ["Ga", 0.1665, 0.6668, 0.0536], ["Ga", 0.3329, 0.9989, 0.0543], ["Ga", 0.1665, 0.1668, 0.0545], ["Ga", 0.3315, 0.5008, 0.0545], ["Ga", 0.5006, 0.834, 0.0541], ["Ga", 0.5008, 0.3323, 0.0553], ["Ga", 0.6699, 0.6696, 0.0543], ["Ga", 0.8335, 0.0011, 0.0542], ["Ga", 0.6674, 0.1664, 0.0542], ["Ga", 0.8342, 0.5013, 0.0538], ["Ga", 0.0013, 0.8338, 0.0537], ["Ga", 0.9995, 0.3335, 0.0542], ["N", 0.0, 0.5, 0.0676], ["N", 0.1667, 0.8333, 0.0676], ["N", 0.0, 0.0, 0.0676], ["N", 0.1667, 0.3333, 0.0676], ["N", 0.3333, 0.6667, 0.0676], ["N", 0.3333, 0.1667, 0.0676], ["N", 0.5, 0.5, 0.0676], ["N", 0.6667, 0.8333, 0.0676], ["N", 0.5, 0.0, 0.0676], ["N", 0.6667, 0.3333, 0.0676], ["N", 0.8333, 0.6667, 0.0676], ["N", 0.8333, 0.1667, 0.0676], ["Ga", 0.0, 0.5, 0.1085], ["Ga", 0.1667, 0.8333, 0.1085], ["Ga", 0.0, 0.0, 0.1085], ["Ga", 0.1667, 0.3333, 0.1085], ["Ga", 0.3333, 0.6667, 0.1085], ["Ga", 0.3333, 0.1667, 0.1085], ["Ga", 0.5, 0.5, 0.1085], ["Ga", 0.6667, 0.8333, 0.1085], ["Ga", 0.5, 0.0, 0.1085], ["Ga", 0.6667, 0.3333, 0.1085], ["Ga", 0.8333, 0.6667, 0.1085], ["Ga", 0.8333, 0.1667, 0.1085], ["N", 0.1667, 0.6667, 0.1218], ["N", 0.3333, 1.0, 0.1218], ["N", 0.1667, 0.1667, 0.1218], ["N", 0.3333, 0.5, 0.1218], ["N", 0.5, 0.8333, 0.1218], ["N", 0.5, 0.3333, 0.1218], ["N", 0.6667, 0.6667, 0.1218], ["N", 0.8333, 1.0, 0.1218], ["N", 0.6667, 0.1667, 0.1218], ["N", 0.8333, 0.5, 0.1218], ["N", 0.0, 0.8333, 0.1218], ["N", 1.0, 0.3333, 0.1218], ["Ga", 0.1667, 0.6667, 0.1627], ["Ga", 0.3333, 1.0, 0.1627], ["Ga", 0.1667, 0.1667, 0.1627], ["Ga", 0.3333, 0.5, 0.1627], ["Ga", 0.5, 0.8333, 0.1627], ["Ga", 0.5, 0.3333, 0.1627], ["Ga", 0.6667, 0.6667, 0.1627], ["Ga", 0.8333, 1.0, 0.1627], ["Ga", 0.6667, 0.1667, 0.1627], ["Ga", 0.8333, 0.5, 0.1627], ["Ga", 0.0, 0.8333, 0.1627], ["Ga", 1.0, 0.3333, 0.1627], ["N", 0.0, 0.5, 0.1761], ["N", 0.1667, 0.8333, 0.1761], ["N", 0.0, 0.0, 0.1761], ["N", 0.1667, 0.3333, 0.1761], ["N", 0.3333, 0.6667, 0.1761], ["N", 0.3333, 0.1667, 0.1761], ["N", 0.5, 0.5, 0.1761], ["N", 0.6667, 0.8333, 0.1761], ["N", 0.5, 0.0, 0.1761], ["N", 0.6667, 0.3333, 0.1761], ["N", 0.8333, 0.6667, 0.1761], ["N", 0.8333, 0.1667, 0.1761], ["Ga", 0.0, 0.5, 0.217], ["Ga", 0.1667, 0.8333, 0.217], ["Ga", 0.0, 0.0, 0.217], ["Ga", 0.1667, 0.3333, 0.217], ["Ga", 0.3333, 0.6667, 0.217], ["Ga", 0.3333, 0.1667, 0.217], ["Ga", 0.5, 0.5, 0.217], ["Ga", 0.6667, 0.8333, 0.217], ["Ga", 0.5, 0.0, 0.217], ["Ga", 0.6667, 0.3333, 0.217], ["Ga", 0.8333, 0.6667, 0.217], ["Ga", 0.8333, 0.1667, 0.217], ["N", 0.1667, 0.6667, 0.2303], ["N", 0.3333, 1.0, 0.2303], ["N", 0.1667, 0.1667, 0.2303], ["N", 0.3333, 0.5, 0.2303], ["N", 0.5, 0.8333, 0.2303], ["N", 0.5, 0.3333, 0.2303], ["N", 0.6667, 0.6667, 0.2303], ["N", 0.8333, 1.0, 0.2303], ["N", 0.6667, 0.1667, 0.2303], ["N", 0.8333, 0.5, 0.2303], ["N", 0.0, 0.8333, 0.2303], ["N", 1.0, 0.3333, 0.2303], ["H", 0.3333, 1.0, 0.2516], ["H", 0.1667, 0.1667, 0.2516], ["H", 0.3333, 0.5, 0.2516], ["H", 0.5, 0.8333, 0.2516], ["H", 0.6667, 0.6667, 0.2516], ["H", 0.6667, 0.1667, 0.2516], ["H", 0.8333, 0.5, 0.2516], ["H", 0.0, 0.8333, 0.2516], ["H", 1.0, 0.3333, 0.2516], ["O", 0.0814, 0.1978, 0.8707], ["O", 0.2734, 0.4854, 0.8309], ["O", 0.1361, 0.1388, 0.9181], ["O", 0.9961, 0.1239, 0.7546], ["Ta", 0.4909, 0.1806, 0.9413], ["O", 0.189, 0.8346, 0.9603], ["Ta", 0.0963, 0.1051, 0.7856], ["Ta", 0.6735, 0.1913, 0.7563], ["O", 0.5079, 0.5024, 0.6219], ["O", 0.9942, 0.8633, 0.6699], ["O", 0.2443, 0.1854, 0.755], ["Hf", 0.6426, 0.3862, 0.6979], ["O", 0.9486, 0.4683, 0.6236], ["O", 0.9805, 0.3222, 0.6673], ["O", 0.7308, 0.7419, 0.9111], ["O", 0.5104, 0.2473, 0.8399], ["Ta", 0.9113, 0.5629, 0.7871], ["O", 0.3856, 0.0187, 0.9165], ["O", 0.6264, 0.7492, 0.7564], ["Ta", 0.2108, 0.3261, 0.7425], ["O", 0.7603, 0.6045, 0.7711], ["Ta", 0.8372, 0.6552, 0.7307], ["O", 0.981, 0.6418, 0.7504], ["O", 0.4818, 0.2804, 0.9102], ["O", 0.5221, 0.859, 0.9119], ["O", 0.5686, 0.5083, 0.8531], ["Ta", 0.0119, 0.1759, 0.9422], ["O", 0.9768, 0.3477, 0.8475], ["O", 0.1644, 0.3507, 0.6251], ["O", 0.6805, 0.8096, 0.6242], ["Ta", 0.5151, 0.1642, 0.8821], ["O", 0.1512, 0.3212, 0.9623], ["O", 0.8005, 0.0511, 0.8552], ["O", 0.2494, 0.7358, 0.9074], ["Ta", 0.7054, 0.4611, 0.8507], ["O", 0.8659, 0.6199, 0.8643], ["O", 0.7014, 0.7737, 0.8372], ["O", 0.6831, 0.253, 0.6717], ["O", 0.3008, 0.1007, 0.8728], ["Hf", 0.0391, 0.7795, 0.8496], ["O", 0.1641, 0.8788, 0.6233], ["O", 0.8607, 0.704, 0.9605], ["O", 0.7045, 0.3151, 0.8714], ["O", 0.9659, 0.3065, 0.9114], ["O", 0.9741, 0.97, 0.6247], ["Ta", 0.8347, 0.9486, 0.8276], ["Ta", 0.3341, 0.8381, 0.939], ["O", 0.0439, 0.8593, 0.8955], ["Ta", 0.4488, 0.2058, 0.8034], ["O", 0.4966, 0.5773, 0.8004], ["Ta", 0.1599, 0.3336, 0.6641], ["Ta", 0.1598, 0.9974, 0.6504], ["O", 0.9696, 0.4779, 0.9628], ["O", 0.8347, 0.5598, 0.6972], ["O", 0.4876, 0.0124, 0.9624], ["O", 0.7216, 0.0627, 0.7434], ["Ta", 0.4859, 0.6329, 0.8399], ["O", 0.3588, 0.7122, 0.9619], ["Ta", 0.1275, 0.0537, 0.8842], ["Hf", 0.7989, 0.9415, 0.7575], ["O", 0.8195, 0.357, 0.768], ["Ta", 0.8317, 0.7974, 0.6453], ["O", 0.2528, 0.1002, 0.8049], ["Ta", 0.1043, 0.3935, 0.8149], ["Hf", 0.8331, 0.3545, 0.9356], ["O", 0.6334, 0.5184, 0.7276], ["Ta", 0.4879, 0.1785, 0.6465], ["O", 0.3612, 0.1907, 0.9647], ["O", 0.4967, 0.0388, 0.6251], ["O", 0.4594, 0.7815, 0.8336], ["O", 0.7626, 0.4554, 0.8145], ["O", 0.5355, 0.1157, 0.7852], ["O", 0.5985, 0.2398, 0.7274], ["O", 0.6766, 0.8597, 0.9615], ["O", 0.0083, 0.9523, 0.8481], ["O", 0.9441, 0.9265, 0.7906], ["O", 0.9833, 0.0258, 0.9636], ["Ta", 0.9288, 0.2149, 0.8757], ["O", 0.85, 0.0433, 0.9109], ["O", 0.151, 0.3291, 0.7068], ["O", 0.8119, 0.1632, 0.6224], ["O", 0.1512, 0.1621, 0.6642], ["O", 0.2086, 0.7768, 0.8537], ["O", 0.6628, 0.317, 0.9625], ["O", 0.9909, 0.7198, 0.8099], ["O", 0.3899, 0.4776, 0.7434], ["Ta", 0.5596, 0.5636, 0.7659], ["O", 0.6492, 0.1868, 0.9155], ["O", 0.0485, 0.5157, 0.8008], ["O", 0.3266, 0.0389, 0.6692], ["O", 0.8375, 0.513, 0.9159], ["O", 0.87, 0.8354, 0.7306], ["O", 0.4238, 0.6353, 0.876], ["O", 0.8545, 0.187, 0.9606], ["O", 0.3438, 0.5008, 0.6687], ["O", 0.507, 0.3601, 0.7826], ["O", 0.752, 0.9801, 0.7968], ["Hf", 0.38, 0.7954, 0.8729], ["O", 0.4963, 0.3301, 0.6707], ["O", 0.1555, 0.3695, 0.7769], ["Ta", 0.8342, 0.3089, 0.6439], ["Ta", 0.6892, 0.8771, 0.9236], ["O", 0.3948, 0.6847, 0.6245], ["O", 0.5027, 0.0049, 0.8676], ["O", 0.3363, 0.1691, 0.6239], ["O", 0.8343, 0.6659, 0.6233], ["Hf", 0.8848, 0.7029, 0.921], ["Ta", 0.4958, 0.6231, 0.6455], ["O", 0.6588, 0.3168, 0.6234], ["O", 0.6679, 0.6969, 0.669], ["O", 0.0361, 0.1822, 0.8141]]}, "structure_after_r2scan": {"lattice_angstrom": [[9.567, 5.524, 0.0], [-9.567, 5.524, 0.0], [0.0, 0.0, 47.885]], "sites_fractional": [["Ga", 0.9973, 0.4988, 0.5862], ["Ga", 0.167, 0.8373, 0.5861], ["Ga", 0.997, 0.9971, 0.5859], ["Ga", 0.1668, 0.3354, 0.5869], ["Ga", 0.3396, 0.6698, 0.5873], ["Ga", 0.3336, 0.166, 0.5849], ["Ga", 0.5005, 0.4991, 0.5838], ["Ga", 0.6675, 0.8335, 0.5857], ["Ga", 0.5017, 0.0035, 0.5871], ["Ga", 0.667, 0.333, 0.5853], ["Ga", 0.8328, 0.665, 0.5842], ["Ga", 0.8325, 0.166, 0.5838], ["N", 0.1686, 0.6675, 0.5749], ["N", 0.3347, 0.0003, 0.572], ["N", 0.1651, 0.1663, 0.5736], ["N", 0.333, 0.5008, 0.5726], ["N", 0.5028, 0.8377, 0.5731], ["N", 0.5001, 0.3325, 0.572], ["N", 0.6669, 0.6669, 0.5716], ["N", 0.8333, 0.9996, 0.5722], ["N", 0.6665, 0.1669, 0.5716], ["N", 0.8325, 0.4996, 0.5719], ["N", 0.9991, 0.8325, 0.5718], ["N", 0.0012, 0.3344, 0.5724], ["Ga", 0.1672, 0.6669, 0.5328], ["Ga", 0.334, 1.0, 0.5318], ["Ga", 0.1663, 0.1668, 0.5323], ["Ga", 0.3328, 0.5002, 0.5319], ["Ga", 0.5005, 0.8345, 0.5322], ["Ga", 0.5003, 0.3331, 0.5315], ["Ga", 0.667, 0.6671, 0.5313], ["Ga", 0.8333, 0.9996, 0.5316], ["Ga", 0.6659, 0.1662, 0.5315], ["Ga", 0.8331, 0.4998, 0.5315], ["Ga", 0.0001, 0.8334, 0.5315], ["Ga", 0.0006, 0.3338, 0.5318], ["N", 0.0, 0.5, 0.5183], ["N", 0.1667, 0.8333, 0.5183], ["N", 0.0, 0.0, 0.5183], ["N", 0.1667, 0.3333, 0.5183], ["N", 0.3333, 0.6667, 0.5183], ["N", 0.3333, 0.1667, 0.5183], ["N", 0.5, 0.5, 0.5183], ["N", 0.6667, 0.8333, 0.5183], ["N", 0.5, 0.0, 0.5183], ["N", 0.6667, 0.3333, 0.5183], ["N", 0.8333, 0.6667, 0.5183], ["N", 0.8333, 0.1667, 0.5183], ["Ga", 0.0, 0.5, 0.4775], ["Ga", 0.1667, 0.8333, 0.4775], ["Ga", 0.0, 0.0, 0.4775], ["Ga", 0.1667, 0.3333, 0.4775], ["Ga", 0.3333, 0.6667, 0.4775], ["Ga", 0.3333, 0.1667, 0.4775], ["Ga", 0.5, 0.5, 0.4775], ["Ga", 0.6667, 0.8333, 0.4775], ["Ga", 0.5, 0.0, 0.4775], ["Ga", 0.6667, 0.3333, 0.4775], ["Ga", 0.8333, 0.6667, 0.4775], ["Ga", 0.8333, 0.1667, 0.4775], ["N", 0.1667, 0.6667, 0.4641], ["N", 0.3333, 1.0, 0.4641], ["N", 0.1667, 0.1667, 0.4641], ["N", 0.3333, 0.5, 0.4641], ["N", 0.5, 0.8333, 0.4641], ["N", 0.5, 0.3333, 0.4641], ["N", 0.6667, 0.6667, 0.4641], ["N", 0.8333, 1.0, 0.4641], ["N", 0.6667, 0.1667, 0.4641], ["N", 0.8333, 0.5, 0.4641], ["N", 0.0, 0.8333, 0.4641], ["N", 1.0, 0.3333, 0.4641], ["Ga", 0.1667, 0.6667, 0.4232], ["Ga", 0.3333, 1.0, 0.4232], ["Ga", 0.1667, 0.1667, 0.4232], ["Ga", 0.3333, 0.5, 0.4232], ["Ga", 0.5, 0.8333, 0.4232], ["Ga", 0.5, 0.3333, 0.4232], ["Ga", 0.6667, 0.6667, 0.4232], ["Ga", 0.8333, 1.0, 0.4232], ["Ga", 0.6667, 0.1667, 0.4232], ["Ga", 0.8333, 0.5, 0.4232], ["Ga", 0.0, 0.8333, 0.4232], ["Ga", 1.0, 0.3333, 0.4232], ["N", 0.0, 0.5, 0.4099], ["N", 0.1667, 0.8333, 0.4099], ["N", 0.0, 0.0, 0.4099], ["N", 0.1667, 0.3333, 0.4099], ["N", 0.3333, 0.6667, 0.4099], ["N", 0.3333, 0.1667, 0.4099], ["N", 0.5, 0.5, 0.4099], ["N", 0.6667, 0.8333, 0.4099], ["N", 0.5, 0.0, 0.4099], ["N", 0.6667, 0.3333, 0.4099], ["N", 0.8333, 0.6667, 0.4099], ["N", 0.8333, 0.1667, 0.4099], ["Ga", 0.0, 0.5, 0.369], ["Ga", 0.1667, 0.8333, 0.369], ["Ga", 0.0, 0.0, 0.369], ["Ga", 0.1667, 0.3333, 0.369], ["Ga", 0.3333, 0.6667, 0.369], ["Ga", 0.3333, 0.1667, 0.369], ["Ga", 0.5, 0.5, 0.369], ["Ga", 0.6667, 0.8333, 0.369], ["Ga", 0.5, 0.0, 0.369], ["Ga", 0.6667, 0.3333, 0.369], ["Ga", 0.8333, 0.6667, 0.369], ["Ga", 0.8333, 0.1667, 0.369], ["N", 0.1667, 0.6667, 0.3556], ["N", 0.3333, 1.0, 0.3556], ["N", 0.1667, 0.1667, 0.3556], ["N", 0.3333, 0.5, 0.3556], ["N", 0.5, 0.8333, 0.3556], ["N", 0.5, 0.3333, 0.3556], ["N", 0.6667, 0.6667, 0.3556], ["N", 0.8333, 1.0, 0.3556], ["N", 0.6667, 0.1667, 0.3556], ["N", 0.8333, 0.5, 0.3556], ["N", 0.0, 0.8333, 0.3556], ["N", 1.0, 0.3333, 0.3556], ["H", 0.3333, 1.0, 0.3343], ["H", 0.1667, 0.1667, 0.3343], ["H", 0.3333, 0.5, 0.3343], ["H", 0.5, 0.8333, 0.3343], ["H", 0.6667, 0.6667, 0.3343], ["H", 0.6667, 0.1667, 0.3343], ["H", 0.8333, 0.5, 0.3343], ["H", 0.0, 0.8333, 0.3343], ["H", 1.0, 0.3333, 0.3343], ["Ga", 0.9981, 0.4974, 0.9988], ["Ga", 0.1674, 0.8313, 0.9986], ["Ga", 0.9977, 0.9986, 0.0013], ["Ga", 0.1636, 0.3307, 0.0001], ["Ga", 0.3342, 0.67, 0.9995], ["Ga", 0.3306, 0.1639, 0.0016], ["Ga", 0.5009, 0.5001, 0.0065], ["Ga", 0.6669, 0.8365, 0.0001], ["Ga", 0.499, 0.999, 0.0005], ["Ga", 0.669, 0.3328, 0.0006], ["Ga", 0.838, 0.6682, 0.9979], ["Ga", 0.8346, 0.1669, 0.9995], ["N", 0.1648, 0.6638, 0.013], ["N", 0.3312, 0.9975, 0.014], ["N", 0.166, 0.1663, 0.014], ["N", 0.3324, 0.4998, 0.0125], ["N", 0.5011, 0.8337, 0.0139], ["N", 0.5015, 0.3335, 0.014], ["N", 0.6693, 0.6686, 0.0124], ["N", 0.8316, 1.0, 0.0141], ["N", 0.6676, 0.1656, 0.0135], ["N", 0.832, 0.5014, 0.0131], ["N", 0.0022, 0.8336, 0.0128], ["N", 0.0001, 0.3328, 0.0139], ["Ga", 0.1657, 0.6662, 0.0535], ["Ga", 0.3325, 0.9986, 0.0542], ["Ga", 0.1662, 0.1666, 0.0544], ["Ga", 0.3311, 0.5001, 0.0545], ["Ga", 0.5002, 0.8338, 0.0542], ["Ga", 0.5006, 0.3319, 0.055], ["Ga", 0.6696, 0.6691, 0.0543], ["Ga", 0.8331, 0.0008, 0.0543], ["Ga", 0.6672, 0.166, 0.054], ["Ga", 0.8337, 0.5006, 0.0537], ["Ga", 0.0011, 0.8334, 0.0536], ["Ga", 0.9994, 0.3334, 0.054], ["N", 0.0, 0.5, 0.0676], ["N", 0.1667, 0.8333, 0.0676], ["N", 0.0, 0.0, 0.0676], ["N", 0.1667, 0.3333, 0.0676], ["N", 0.3333, 0.6667, 0.0676], ["N", 0.3333, 0.1667, 0.0676], ["N", 0.5, 0.5, 0.0676], ["N", 0.6667, 0.8333, 0.0676], ["N", 0.5, 0.0, 0.0676], ["N", 0.6667, 0.3333, 0.0676], ["N", 0.8333, 0.6667, 0.0676], ["N", 0.8333, 0.1667, 0.0676], ["Ga", 0.0, 0.5, 0.1085], ["Ga", 0.1667, 0.8333, 0.1085], ["Ga", 0.0, 0.0, 0.1085], ["Ga", 0.1667, 0.3333, 0.1085], ["Ga", 0.3333, 0.6667, 0.1085], ["Ga", 0.3333, 0.1667, 0.1085], ["Ga", 0.5, 0.5, 0.1085], ["Ga", 0.6667, 0.8333, 0.1085], ["Ga", 0.5, 0.0, 0.1085], ["Ga", 0.6667, 0.3333, 0.1085], ["Ga", 0.8333, 0.6667, 0.1085], ["Ga", 0.8333, 0.1667, 0.1085], ["N", 0.1667, 0.6667, 0.1218], ["N", 0.3333, 1.0, 0.1218], ["N", 0.1667, 0.1667, 0.1218], ["N", 0.3333, 0.5, 0.1218], ["N", 0.5, 0.8333, 0.1218], ["N", 0.5, 0.3333, 0.1218], ["N", 0.6667, 0.6667, 0.1218], ["N", 0.8333, 1.0, 0.1218], ["N", 0.6667, 0.1667, 0.1218], ["N", 0.8333, 0.5, 0.1218], ["N", 0.0, 0.8333, 0.1218], ["N", 1.0, 0.3333, 0.1218], ["Ga", 0.1667, 0.6667, 0.1627], ["Ga", 0.3333, 1.0, 0.1627], ["Ga", 0.1667, 0.1667, 0.1627], ["Ga", 0.3333, 0.5, 0.1627], ["Ga", 0.5, 0.8333, 0.1627], ["Ga", 0.5, 0.3333, 0.1627], ["Ga", 0.6667, 0.6667, 0.1627], ["Ga", 0.8333, 1.0, 0.1627], ["Ga", 0.6667, 0.1667, 0.1627], ["Ga", 0.8333, 0.5, 0.1627], ["Ga", 0.0, 0.8333, 0.1627], ["Ga", 1.0, 0.3333, 0.1627], ["N", 0.0, 0.5, 0.1761], ["N", 0.1667, 0.8333, 0.1761], ["N", 0.0, 0.0, 0.1761], ["N", 0.1667, 0.3333, 0.1761], ["N", 0.3333, 0.6667, 0.1761], ["N", 0.3333, 0.1667, 0.1761], ["N", 0.5, 0.5, 0.1761], ["N", 0.6667, 0.8333, 0.1761], ["N", 0.5, 0.0, 0.1761], ["N", 0.6667, 0.3333, 0.1761], ["N", 0.8333, 0.6667, 0.1761], ["N", 0.8333, 0.1667, 0.1761], ["Ga", 0.0, 0.5, 0.217], ["Ga", 0.1667, 0.8333, 0.217], ["Ga", 0.0, 0.0, 0.217], ["Ga", 0.1667, 0.3333, 0.217], ["Ga", 0.3333, 0.6667, 0.217], ["Ga", 0.3333, 0.1667, 0.217], ["Ga", 0.5, 0.5, 0.217], ["Ga", 0.6667, 0.8333, 0.217], ["Ga", 0.5, 0.0, 0.217], ["Ga", 0.6667, 0.3333, 0.217], ["Ga", 0.8333, 0.6667, 0.217], ["Ga", 0.8333, 0.1667, 0.217], ["N", 0.1667, 0.6667, 0.2303], ["N", 0.3333, 1.0, 0.2303], ["N", 0.1667, 0.1667, 0.2303], ["N", 0.3333, 0.5, 0.2303], ["N", 0.5, 0.8333, 0.2303], ["N", 0.5, 0.3333, 0.2303], ["N", 0.6667, 0.6667, 0.2303], ["N", 0.8333, 1.0, 0.2303], ["N", 0.6667, 0.1667, 0.2303], ["N", 0.8333, 0.5, 0.2303], ["N", 0.0, 0.8333, 0.2303], ["N", 1.0, 0.3333, 0.2303], ["H", 0.3333, 1.0, 0.2516], ["H", 0.1667, 0.1667, 0.2516], ["H", 0.3333, 0.5, 0.2516], ["H", 0.5, 0.8333, 0.2516], ["H", 0.6667, 0.6667, 0.2516], ["H", 0.6667, 0.1667, 0.2516], ["H", 0.8333, 0.5, 0.2516], ["H", 0.0, 0.8333, 0.2516], ["H", 1.0, 0.3333, 0.2516], ["O", 0.0608, 0.169, 0.8714], ["O", 0.2725, 0.4516, 0.8332], ["O", 0.1265, 0.1181, 0.918], ["O", 0.9939, 0.0989, 0.7536], ["Ta", 0.4834, 0.1648, 0.941], ["O", 0.182, 0.8206, 0.9603], ["Ta", 0.096, 0.0901, 0.7856], ["Ta", 0.6681, 0.157, 0.7567], ["O", 0.5104, 0.5061, 0.6224], ["O", 0.9949, 0.8618, 0.6696], ["O", 0.2413, 0.1539, 0.7523], ["Hf", 0.6418, 0.3607, 0.6995], ["O", 0.9512, 0.4692, 0.6235], ["O", 0.9869, 0.3256, 0.6676], ["O", 0.7222, 0.7215, 0.9113], ["O", 0.508, 0.2192, 0.8409], ["Ta", 0.9122, 0.5276, 0.7877], ["O", 0.3778, 0.9992, 0.9163], ["O", 0.6287, 0.7201, 0.7573], ["Ta", 0.2124, 0.2979, 0.742], ["O", 0.7609, 0.5721, 0.7723], ["Ta", 0.8389, 0.6274, 0.7324], ["O", 0.9819, 0.6101, 0.7515], ["O", 0.4759, 0.2588, 0.9087], ["O", 0.5124, 0.835, 0.9122], ["O", 0.5747, 0.4815, 0.8533], ["Ta", 0.0078, 0.1628, 0.9417], ["O", 0.9727, 0.3272, 0.8477], ["O", 0.1672, 0.35, 0.625], ["O", 0.6813, 0.813, 0.6238], ["Ta", 0.507, 0.1349, 0.8822], ["O", 0.1447, 0.3084, 0.9619], ["O", 0.7876, 0.0268, 0.8547], ["O", 0.2407, 0.7123, 0.9082], ["Ta", 0.7078, 0.4283, 0.8518], ["O", 0.8687, 0.5906, 0.8643], ["O", 0.6977, 0.7503, 0.838], ["O", 0.6833, 0.2379, 0.6713], ["O", 0.2895, 0.0741, 0.8725], ["Hf", 0.0358, 0.7547, 0.8496], ["O", 0.1644, 0.8767, 0.623], ["O", 0.8541, 0.6869, 0.9604], ["O", 0.7058, 0.2753, 0.8709], ["O", 0.9582, 0.2873, 0.9115], ["O", 0.9766, 0.9714, 0.6245], ["Ta", 0.8298, 0.9267, 0.8278], ["Ta", 0.3256, 0.8203, 0.9391], ["O", 0.0327, 0.8361, 0.8959], ["Ta", 0.4463, 0.1767, 0.8041], ["O", 0.4951, 0.5478, 0.8017], ["Ta", 0.1643, 0.3332, 0.664], ["Ta", 0.1604, 0.9939, 0.6504], ["O", 0.9616, 0.4662, 0.9623], ["O", 0.8346, 0.5337, 0.6985], ["O", 0.4798, 0.9979, 0.9624], ["O", 0.7171, 0.0299, 0.7431], ["Ta", 0.4857, 0.6041, 0.8414], ["O", 0.3531, 0.6975, 0.9622], ["Ta", 0.117, 0.0299, 0.8841], ["Hf", 0.799, 0.9145, 0.7579], ["O", 0.8143, 0.3225, 0.7685], ["Ta", 0.8319, 0.8008, 0.6452], ["O", 0.2501, 0.0795, 0.8042], ["Ta", 0.1033, 0.3607, 0.817], ["Hf", 0.8257, 0.3357, 0.9357], ["O", 0.6336, 0.4916, 0.729], ["Ta", 0.4899, 0.171, 0.6465], ["O", 0.3552, 0.1784, 0.9642], ["O", 0.5007, 0.0333, 0.6249], ["O", 0.4514, 0.7479, 0.8344], ["O", 0.765, 0.4222, 0.8157], ["O", 0.5284, 0.0841, 0.7853], ["O", 0.5953, 0.2069, 0.7275], ["O", 0.6711, 0.8429, 0.9618], ["O", 0.0006, 0.9265, 0.8481], ["O", 0.9442, 0.9087, 0.7911], ["O", 0.9776, 0.0141, 0.9637], ["Ta", 0.9102, 0.1909, 0.8759], ["O", 0.8388, 0.0246, 0.9111], ["O", 0.1565, 0.3138, 0.7066], ["O", 0.8201, 0.1663, 0.6224], ["O", 0.1569, 0.1615, 0.663], ["O", 0.2018, 0.7466, 0.8543], ["O", 0.6549, 0.3018, 0.9623], ["O", 0.9923, 0.6853, 0.8104], ["O", 0.3898, 0.4522, 0.7449], ["Ta", 0.5597, 0.5348, 0.7673], ["O", 0.6407, 0.1639, 0.9164], ["O", 0.0526, 0.4784, 0.7988], ["O", 0.3273, 0.0323, 0.6687], ["O", 0.8167, 0.487, 0.9154], ["O", 0.875, 0.8085, 0.7318], ["O", 0.4223, 0.606, 0.8774], ["O", 0.8492, 0.1742, 0.9607], ["O", 0.345, 0.5015, 0.6686], ["O", 0.5054, 0.3307, 0.7833], ["O", 0.7457, 0.9528, 0.7965], ["Hf", 0.3717, 0.7621, 0.8735], ["O", 0.4996, 0.3187, 0.6721], ["O", 0.1641, 0.3168, 0.7804], ["Ta", 0.8392, 0.3094, 0.6441], ["Ta", 0.6811, 0.8569, 0.9239], ["O", 0.394, 0.6856, 0.6243], ["O", 0.488, 0.9725, 0.8682], ["O", 0.343, 0.168, 0.6238], ["O", 0.8335, 0.6684, 0.6234], ["Hf", 0.8738, 0.6798, 0.921], ["Ta", 0.4971, 0.6276, 0.6456], ["O", 0.6617, 0.3147, 0.6237], ["O", 0.6687, 0.7028, 0.6689], ["O", 0.0213, 0.1493, 0.816]]}, "definitions": "The barrier for holes is the channel's valence edge less the insulator's, and that for electrons is the insulator's conduction edge less the channel's. By our own rule, the glass's valence edge passes over one filled level for every 20 anions, which in oxides usually puts it 0.2 to 0.7 eV under the highest, and with nitrogen can put it further. Its conduction edge passes over up to as many empty levels that are spread over fewer than ten atoms.", "run_times": ["r²SCAN and HSE06 on the channel's crystal (4 atoms): 11 s on 16 vCPUs (Intel Xeon).", "melt, quench and vibrations of the glass with PET-MAD, 6 runs (102 atoms): 1,448 to 2,273 s each on 4 vCPUs (AMD EPYC).", "r²SCAN relaxation of the glass in the DFT code, 6 runs (102 atoms): 154 to 651 s each on 16 vCPUs (AMD EPYC, Intel Xeon).", "levels of the glass in the DFT code, once with HSE06 and twice with dielectric-dependent PBE0, 6 runs (102 atoms): 283 to 591 s each on 16 vCPUs (AMD EPYC, Intel Xeon).", "melt and quench of the insulator on the channel with PET-MAD, 10 runs (279 atoms): 979 to 2,187 s each on 16 vCPUs (AMD EPYC, Intel Xeon).", "r²SCAN relaxation of the stack in the DFT code, 10 runs (369 atoms): 374 to 699 s each on 16 vCPUs (AMD EPYC)."]}